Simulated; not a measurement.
{"material": "amorphous Al₀.₈Si₀.₂O₁.₆ on 4H-SiC", "family": "amorphous insulators on GaN and silicon carbide", "design": {"channel": "4H-SiC", "host": "Al", "guest": "Si", "share": 0.2, "nitrogen": 0}, "what": "one periodic stack of amorphous Al₀.₈Si₀.₂O₁.₆ and 4H-SiC(0001), with two interfaces", "formula": "Al36C120H24O84Si129", "method": "Quenched from the melt with the learned potential PET-MAD, and partly relaxed in r²SCAN with the channel's inner planes held. The barriers use this stack's line-up, HSE06 edges for the channel, and dielectric-dependent PBE0 edges for the vibrating glass. The channel is two mirrored halves, whose backs are capped with hydrogen and face each other across a gap.", "check_against_measurements": {"summary": "Barriers for holes were compared with 18 photoemission values from three groups, mostly of simple oxides on GaN. A change of insulator within one group's values was 0.63 eV off, against 1.03 eV for predicting no change, but among the metal oxides alone it was hardly better than predicting no change. Barriers for electrons failed the same check (1.6 eV off, no better than no change), and oxynitrides, the interface's own dipole and the other properties are unchecked.", "properties": {"barrier for holes": {"bar": "missed, with an error in a change of 0.63 eV, where 0.5 was allowed and predicting no change gives 1.03", "least_change_taken_as_resolved": "0.65 eV"}}, "failed": {"barrier for electrons": "an error in a change of 1.63 eV, against a bar of 0.50 and 1.60 for predicting no change"}}, "known_limit": "Against 12 measured cases on GaN and SiC, ten of this method's conduction edges were within about 0.8 eV, as often high as low. MgO's was about 3 eV too low, and that of an oxide of Al and Ti 1.5 eV too high. So a change in the barrier for electrons between insulators was no better than predicting none.", "caveats": ["By our own rule, a cell is partly crystallised if its cations' strongest Bragg peak is over half a perfect crystal's. Glassy ones have 0.15 to 0.4 of it, and some lie between.", "The hybrid's gaps of these glasses can miss those of real films by about 2 eV either way. Silica's is 9.9 eV against a measured 8.9 (Afanas'ev and Stesmans, 2000), and MgO's barriers on GaN are 2.3 eV for holes and 0.1 for electrons, against a measured 1.2 and 2.8 (Supardan and colleagues, 2019)."], "against_photoemission": "This very pair wasn't compared. In the check's Al₂O₃ on 4H-SiC, the insulator's conduction edge over the channel's valence edge is 0.82 eV below one group's measured value, and the barrier for holes is 0.71 eV above one group's measured value. This design may miss by another amount.", "quench_ps": 13.8, "partly_crystallised": false, "strongest_bragg_peak_of_the_cations": 0.208, "barriers_ev": {"electrons": 1.29, "holes": 3.104}, "r2scan_gap_at_one_k_point_ev": 3.011, "largest_force_left_ev_angstrom": 0.037, "structure_from_learned_potential": {"lattice_angstrom": [[9.228, 5.328, 0.0], [-9.228, 5.328, 0.0], [0.0, 0.0, 46.87]], "sites_fractional": [["Si", 0.9965, 0.5023, 0.5845], ["Si", 0.1712, 0.8446, 0.5869], ["Si", 0.0029, 0.0027, 0.586], ["Si", 0.1658, 0.3375, 0.5832], ["Si", 0.3399, 0.6713, 0.5867], ["Si", 0.3344, 0.1729, 0.5843], ["Si", 0.4982, 0.5002, 0.584], ["Si", 0.667, 0.8377, 0.5847], ["Si", 0.4987, 0.004, 0.5849], ["Si", 0.6656, 0.3351, 0.5842], ["Si", 0.8353, 0.6683, 0.5859], ["Si", 0.8333, 0.1669, 0.585], ["C", 0.1686, 0.671, 0.5741], ["C", 0.3347, 0.0063, 0.5709], ["C", 0.1665, 0.1705, 0.5714], ["C", 0.3327, 0.5025, 0.5708], ["C", 0.5011, 0.8379, 0.5713], ["C", 0.5004, 0.3361, 0.5707], ["C", 0.6671, 0.6693, 0.5725], ["C", 0.8354, 0.0026, 0.5719], ["C", 0.6685, 0.1685, 0.5717], ["C", 0.8331, 0.5025, 0.5706], ["C", 0.0009, 0.8359, 0.5723], ["C", 0.9981, 0.3354, 0.5716], ["Si", 0.1672, 0.6679, 0.5322], ["Si", 0.3334, 0.0009, 0.531], ["Si", 0.1667, 0.167, 0.531], ["Si", 0.3332, 0.5006, 0.5309], ["Si", 0.4998, 0.8339, 0.5312], ["Si", 0.4999, 0.3336, 0.5307], ["Si", 0.6668, 0.6671, 0.5315], ["Si", 0.8336, 0.0003, 0.5313], ["Si", 0.667, 0.1666, 0.5312], ["Si", 0.8334, 0.5007, 0.5308], ["Si", 0.0002, 0.8337, 0.5317], ["Si", 0.9993, 0.3335, 0.5308], ["C", 0.1667, 0.5, 0.5176], ["C", 0.3333, 0.8333, 0.5176], ["C", 0.1667, 1.0, 0.5176], ["C", 0.3333, 0.3333, 0.5176], ["C", 0.5, 0.6667, 0.5176], ["C", 0.5, 0.1667, 0.5176], ["C", 0.6667, 0.5, 0.5176], ["C", 0.8333, 0.8333, 0.5176], ["C", 0.6667, 1.0, 0.5176], ["C", 0.8333, 0.3333, 0.5176], ["C", 0.0, 0.6667, 0.5176], ["C", 0.0, 0.1667, 0.5176], ["Si", 0.1667, 0.5, 0.4772], ["Si", 0.3333, 0.8333, 0.4772], ["Si", 0.1667, 1.0, 0.4772], ["Si", 0.3333, 0.3333, 0.4772], ["Si", 0.5, 0.6667, 0.4772], ["Si", 0.5, 0.1667, 0.4772], ["Si", 0.6667, 0.5, 0.4772], ["Si", 0.8333, 0.8333, 0.4772], ["Si", 0.6667, 1.0, 0.4772], ["Si", 0.8333, 0.3333, 0.4772], ["Si", 0.0, 0.6667, 0.4772], ["Si", 0.0, 0.1667, 0.4772], ["C", 0.1667, 0.6667, 0.4638], ["C", 0.3333, 0.0, 0.4638], ["C", 0.1667, 0.1667, 0.4638], ["C", 0.3333, 0.5, 0.4638], ["C", 0.5, 0.8333, 0.4638], ["C", 0.5, 0.3333, 0.4638], ["C", 0.6667, 0.6667, 0.4638], ["C", 0.8333, 0.0, 0.4638], ["C", 0.6667, 0.1667, 0.4638], ["C", 0.8333, 0.5, 0.4638], ["C", 0.0, 0.8333, 0.4638], ["C", 0.0, 0.3333, 0.4638], ["Si", 0.1667, 0.6667, 0.4235], ["Si", 0.3333, 0.0, 0.4235], ["Si", 0.1667, 0.1667, 0.4235], ["Si", 0.3333, 0.5, 0.4235], ["Si", 0.5, 0.8333, 0.4235], ["Si", 0.5, 0.3333, 0.4235], ["Si", 0.6667, 0.6667, 0.4235], ["Si", 0.8333, 0.0, 0.4235], ["Si", 0.6667, 0.1667, 0.4235], ["Si", 0.8333, 0.5, 0.4235], ["Si", 0.0, 0.8333, 0.4235], ["Si", 0.0, 0.3333, 0.4235], ["C", 1.0, 0.5, 0.4102], ["C", 0.1667, 0.8333, 0.4102], ["C", 0.0, 0.0, 0.4102], ["C", 0.1667, 0.3333, 0.4102], ["C", 0.3333, 0.6667, 0.4102], ["C", 0.3333, 0.1667, 0.4102], ["C", 0.5, 0.5, 0.4102], ["C", 0.6667, 0.8333, 0.4102], ["C", 0.5, 1.0, 0.4102], ["C", 0.6667, 0.3333, 0.4102], ["C", 0.8333, 0.6667, 0.4102], ["C", 0.8333, 0.1667, 0.4102], ["Si", 1.0, 0.5, 0.3698], ["Si", 0.1667, 0.8333, 0.3698], ["Si", 0.0, 0.0, 0.3698], ["Si", 0.1667, 0.3333, 0.3698], ["Si", 0.3333, 0.6667, 0.3698], ["Si", 0.3333, 0.1667, 0.3698], ["Si", 0.5, 0.5, 0.3698], ["Si", 0.6667, 0.8333, 0.3698], ["Si", 0.5, 1.0, 0.3698], ["Si", 0.6667, 0.3333, 0.3698], ["Si", 0.8333, 0.6667, 0.3698], ["Si", 0.8333, 0.1667, 0.3698], ["C", 0.1667, 0.6667, 0.3563], ["C", 0.3333, 0.0, 0.3563], ["C", 0.1667, 0.1667, 0.3563], ["C", 0.3333, 0.5, 0.3563], ["C", 0.5, 0.8333, 0.3563], ["C", 0.5, 0.3333, 0.3563], ["C", 0.6667, 0.6667, 0.3563], ["C", 0.8333, 0.0, 0.3563], ["C", 0.6667, 0.1667, 0.3563], ["C", 0.8333, 0.5, 0.3563], ["C", 0.0, 0.8333, 0.3563], ["C", 0.0, 0.3333, 0.3563], ["H", 0.1667, 0.6667, 0.3335], ["H", 0.3333, 0.0, 0.3335], ["H", 0.1667, 0.1667, 0.3335], ["H", 0.3333, 0.5, 0.3335], ["H", 0.5, 0.8333, 0.3335], ["H", 0.5, 0.3333, 0.3335], ["H", 0.6667, 0.6667, 0.3335], ["H", 0.8333, 0.0, 0.3335], ["H", 0.6667, 0.1667, 0.3335], ["H", 0.8333, 0.5, 0.3335], ["H", 0.0, 0.8333, 0.3335], ["H", 0.0, 0.3333, 0.3335], ["Si", 0.9973, 0.5039, 0.9998], ["Si", 0.1638, 0.8404, 0.0016], ["Si", 0.0024, 0.0081, 0.0017], ["Si", 0.1699, 0.3405, 0.9983], ["Si", 0.3319, 0.6778, 0.001], ["Si", 0.3354, 0.1741, 0.9995], ["Si", 0.4994, 0.5119, 0.9995], ["Si", 0.6649, 0.8394, 0.9985], ["Si", 0.4947, 0.003, 0.0002], ["Si", 0.6639, 0.3347, 0.9985], ["Si", 0.8359, 0.6763, 0.0003], ["Si", 0.833, 0.1715, 0.9991], ["C", 0.1633, 0.6723, 0.0133], ["C", 0.3308, 0.0049, 0.0139], ["C", 0.1694, 0.1746, 0.0132], ["C", 0.3324, 0.5086, 0.0133], ["C", 0.5006, 0.8403, 0.0138], ["C", 0.5016, 0.3424, 0.0122], ["C", 0.6679, 0.6739, 0.0127], ["C", 0.8323, 0.0044, 0.0126], ["C", 0.6641, 0.1696, 0.0128], ["C", 0.8297, 0.5034, 0.0123], ["C", 1.0, 0.8393, 0.015], ["C", 0.0012, 0.3381, 0.0125], ["Si", 0.166, 0.6674, 0.0539], ["Si", 0.3328, 0.0008, 0.054], ["Si", 0.1675, 0.1684, 0.0536], ["Si", 0.333, 0.5012, 0.0535], ["Si", 0.5006, 0.8347, 0.0538], ["Si", 0.5006, 0.3352, 0.0532], ["Si", 0.6668, 0.6678, 0.0534], ["Si", 0.8326, 0.0006, 0.0534], ["Si", 0.6661, 0.1671, 0.0534], ["Si", 0.832, 0.5, 0.0533], ["Si", 0.0002, 0.8342, 0.0546], ["Si", 0.0005, 0.334, 0.0531], ["C", 0.1667, 0.5, 0.067], ["C", 0.3333, 0.8333, 0.067], ["C", 0.1667, 1.0, 0.067], ["C", 0.3333, 0.3333, 0.067], ["C", 0.5, 0.6667, 0.067], ["C", 0.5, 0.1667, 0.067], ["C", 0.6667, 0.5, 0.067], ["C", 0.8333, 0.8333, 0.067], ["C", 0.6667, 1.0, 0.067], ["C", 0.8333, 0.3333, 0.067], ["C", 0.0, 0.6667, 0.067], ["C", 0.0, 0.1667, 0.067], ["Si", 0.1667, 0.5, 0.1074], ["Si", 0.3333, 0.8333, 0.1074], ["Si", 0.1667, 1.0, 0.1074], ["Si", 0.3333, 0.3333, 0.1074], ["Si", 0.5, 0.6667, 0.1074], ["Si", 0.5, 0.1667, 0.1074], ["Si", 0.6667, 0.5, 0.1074], ["Si", 0.8333, 0.8333, 0.1074], ["Si", 0.6667, 1.0, 0.1074], ["Si", 0.8333, 0.3333, 0.1074], ["Si", 0.0, 0.6667, 0.1074], ["Si", 0.0, 0.1667, 0.1074], ["C", 0.1667, 0.6667, 0.1209], ["C", 0.3333, 0.0, 0.1209], ["C", 0.1667, 0.1667, 0.1209], ["C", 0.3333, 0.5, 0.1209], ["C", 0.5, 0.8333, 0.1209], ["C", 0.5, 0.3333, 0.1209], ["C", 0.6667, 0.6667, 0.1209], ["C", 0.8333, 0.0, 0.1209], ["C", 0.6667, 0.1667, 0.1209], ["C", 0.8333, 0.5, 0.1209], ["C", 0.0, 0.8333, 0.1209], ["C", 0.0, 0.3333, 0.1209], ["Si", 0.1667, 0.6667, 0.1612], ["Si", 0.3333, 0.0, 0.1612], ["Si", 0.1667, 0.1667, 0.1612], ["Si", 0.3333, 0.5, 0.1612], ["Si", 0.5, 0.8333, 0.1612], ["Si", 0.5, 0.3333, 0.1612], ["Si", 0.6667, 0.6667, 0.1612], ["Si", 0.8333, 0.0, 0.1612], ["Si", 0.6667, 0.1667, 0.1612], ["Si", 0.8333, 0.5, 0.1612], ["Si", 0.0, 0.8333, 0.1612], ["Si", 0.0, 0.3333, 0.1612], ["C", 1.0, 0.5, 0.1745], ["C", 0.1667, 0.8333, 0.1745], ["C", 0.0, 0.0, 0.1745], ["C", 0.1667, 0.3333, 0.1745], ["C", 0.3333, 0.6667, 0.1745], ["C", 0.3333, 0.1667, 0.1745], ["C", 0.5, 0.5, 0.1745], ["C", 0.6667, 0.8333, 0.1745], ["C", 0.5, 1.0, 0.1745], ["C", 0.6667, 0.3333, 0.1745], ["C", 0.8333, 0.6667, 0.1745], ["C", 0.8333, 0.1667, 0.1745], ["Si", 1.0, 0.5, 0.2149], ["Si", 0.1667, 0.8333, 0.2149], ["Si", 0.0, 0.0, 0.2149], ["Si", 0.1667, 0.3333, 0.2149], ["Si", 0.3333, 0.6667, 0.2149], ["Si", 0.3333, 0.1667, 0.2149], ["Si", 0.5, 0.5, 0.2149], ["Si", 0.6667, 0.8333, 0.2149], ["Si", 0.5, 1.0, 0.2149], ["Si", 0.6667, 0.3333, 0.2149], ["Si", 0.8333, 0.6667, 0.2149], ["Si", 0.8333, 0.1667, 0.2149], ["C", 0.1667, 0.6667, 0.2283], ["C", 0.3333, 0.0, 0.2283], ["C", 0.1667, 0.1667, 0.2283], ["C", 0.3333, 0.5, 0.2283], ["C", 0.5, 0.8333, 0.2283], ["C", 0.5, 0.3333, 0.2283], ["C", 0.6667, 0.6667, 0.2283], ["C", 0.8333, 0.0, 0.2283], ["C", 0.6667, 0.1667, 0.2283], ["C", 0.8333, 0.5, 0.2283], ["C", 0.0, 0.8333, 0.2283], ["C", 0.0, 0.3333, 0.2283], ["H", 0.1667, 0.6667, 0.2512], ["H", 0.3333, 0.0, 0.2512], ["H", 0.1667, 0.1667, 0.2512], ["H", 0.3333, 0.5, 0.2512], ["H", 0.5, 0.8333, 0.2512], ["H", 0.5, 0.3333, 0.2512], ["H", 0.6667, 0.6667, 0.2512], ["H", 0.8333, 0.0, 0.2512], ["H", 0.6667, 0.1667, 0.2512], ["H", 0.8333, 0.5, 0.2512], ["H", 0.0, 0.8333, 0.2512], ["H", 0.0, 0.3333, 0.2512], ["O", 0.3675, 0.6721, 0.6204], ["O", 0.6335, 0.1585, 0.9193], ["O", 0.3351, 0.1845, 0.6198], ["Al", 0.4913, 0.9206, 0.6811], ["O", 0.1487, 0.9183, 0.8727], ["O", 0.5641, 0.8192, 0.6677], ["O", 0.4769, 0.6293, 0.7196], ["O", 0.1185, 0.941, 0.6789], ["Al", 0.3211, 0.0433, 0.8824], ["O", 0.623, 0.2093, 0.7163], ["O", 0.9254, 0.3808, 0.9168], ["O", 0.8938, 0.3984, 0.8119], ["Al", 0.6571, 0.6683, 0.7969], ["O", 0.6509, 0.7861, 0.8247], ["Al", 0.0374, 0.0205, 0.6566], ["Si", 0.3367, 0.832, 0.7382], ["O", 0.0099, 0.0098, 0.6202], ["O", 0.3394, 0.7095, 0.9662], ["O", 0.3188, 0.8763, 0.6682], ["O", 0.6452, 0.8299, 0.9639], ["O", 0.6208, 0.4857, 0.8844], ["O", 0.5042, 0.6307, 0.778], ["O", 0.1929, 0.882, 0.6206], ["O", 0.1287, 0.9605, 0.7749], ["O", 0.4589, 0.834, 0.9176], ["Al", 0.9661, 0.2947, 0.8225], ["O", 0.8533, 0.9699, 0.6667], ["Al", 0.9554, 0.4049, 0.8799], ["O", 0.8699, 0.5861, 0.916], ["O", 0.0351, 0.6551, 0.6766], ["O", 0.8663, 0.7109, 0.9656], ["Al", 0.2584, 0.4956, 0.8518], ["O", 0.6572, 0.309, 0.9625], ["O", 0.831, 0.1763, 0.9648], ["O", 0.6654, 0.8443, 0.62], ["O", 0.889, 0.4704, 0.7249], ["O", 0.6464, 0.0816, 0.6679], ["Al", 0.3083, 0.1819, 0.6903], ["Al", 0.7151, 0.9538, 0.8013], ["O", 0.3975, 0.9702, 0.7612], ["Al", 0.9397, 0.476, 0.69], ["O", 0.6651, 0.2439, 0.7685], ["O", 0.4889, 0.5347, 0.9646], ["Al", 0.7272, 0.0012, 0.6444], ["O", 0.1509, 0.3935, 0.8246], ["Si", 0.9957, 0.8902, 0.884], ["O", 0.6687, 0.3425, 0.6185], ["Al", 0.7852, 0.2707, 0.9414], ["O", 0.6011, 0.4294, 0.7517], ["Al", 0.7678, 0.4231, 0.8287], ["Si", 0.7952, 0.9368, 0.7498], ["O", 0.865, 0.0928, 0.8201], ["Al", 0.3093, 0.342, 0.639], ["O", 0.6833, 0.5109, 0.8075], ["Al", 0.4858, 0.7098, 0.9459], ["O", 0.1512, 0.8452, 0.9643], ["O", 0.9941, 0.3655, 0.6728], ["Si", 0.1594, 0.8132, 0.6848], ["Al", 0.2994, 0.6538, 0.8983], ["O", 0.3539, 0.0143, 0.9188], ["O", 0.4468, 0.355, 0.7039], ["Al", 0.5493, 0.8288, 0.8481], ["O", 0.1938, 0.1986, 0.6647], ["Al", 0.5809, 0.3353, 0.7862], ["Si", 0.0024, 0.8577, 0.9521], ["Al", 0.5646, 0.0014, 0.8981], ["O", 0.3042, 0.4115, 0.7506], ["Al", 0.6234, 0.2307, 0.6782], ["O", 0.602, 0.2483, 0.825], ["O", 0.3695, 0.5684, 0.9214], ["Al", 0.0069, 0.5636, 0.9309], ["Al", 0.4838, 0.525, 0.6921], ["O", 0.1903, 0.3453, 0.9639], ["Al", 0.4027, 0.3237, 0.7428], ["O", 0.6418, 0.6392, 0.6716], ["O", 0.3947, 0.2263, 0.7776], ["O", 0.3559, 0.1818, 0.9652], ["O", 0.3666, 0.4934, 0.6632], ["O", 0.0031, 0.8801, 0.9189], ["Al", 0.4809, 0.1579, 0.9435], ["O", 0.8386, 0.6506, 0.6204], ["O", 0.9686, 0.4736, 0.6202], ["Al", 0.3513, 0.0232, 0.6378], ["O", 0.6723, 0.956, 0.8745], ["Al", 0.7204, 0.3699, 0.7381], ["O", 0.4657, 0.999, 0.9651], ["O", 0.4786, 0.4911, 0.619], ["O", 0.9627, 0.0151, 0.875], ["O", 0.37, 0.4429, 0.8671], ["O", 0.4937, 0.0146, 0.6195], ["Al", 0.4985, 0.6545, 0.6418], ["Al", 0.3049, 0.0368, 0.7848], ["Si", 0.3986, 0.5864, 0.7505], ["O", 0.4703, 0.0213, 0.8671], ["O", 0.986, 0.5049, 0.9655], ["O", 0.957, 0.0701, 0.7469], ["O", 0.2538, 0.1443, 0.7267], ["Al", 0.3164, 0.8528, 0.9414], ["O", 0.1446, 0.5104, 0.8788], ["Al", 0.1081, 0.0579, 0.7493], ["O", 0.6905, 0.0012, 0.7632], ["Si", 0.4447, 0.3698, 0.8843], ["O", 0.5715, 0.9713, 0.822], ["O", 0.3837, 0.6974, 0.8618], ["Si", 0.7936, 0.574, 0.8862], ["Al", 0.7158, 0.8133, 0.6855], ["O", 0.7816, 0.8444, 0.7793], ["O", 0.7479, 0.8513, 0.7209], ["O", 0.0121, 0.9984, 0.967], ["O", 0.8459, 0.1668, 0.6219], ["Al", 0.5875, 0.0821, 0.7464], ["O", 0.8419, 0.4774, 0.8646], ["O", 0.8601, 0.7349, 0.8728], ["Al", 0.0012, 0.3395, 0.6375], ["O", 0.7657, 0.4096, 0.6703], ["O", 0.3153, 0.685, 0.7521], ["Al", 0.8108, 0.4902, 0.6358], ["O", 0.3997, 0.3267, 0.9178], ["Si", 0.5026, 0.0747, 0.8326], ["Al", 0.3414, 0.4111, 0.9416], ["O", 0.4019, 0.2175, 0.8701], ["O", 0.9019, 0.2492, 0.861], ["O", 0.2042, 0.8165, 0.7189], ["O", 0.488, 0.9209, 0.7189], ["O", 0.1566, 0.34, 0.6196], ["O", 0.1832, 0.6972, 0.9202], ["O", 0.4331, 0.1515, 0.6691], ["Al", 0.8522, 0.0658, 0.8593], ["O", 0.3476, 0.0137, 0.8189]]}, "structure_after_r2scan": {"lattice_angstrom": [[9.228, 5.328, 0.0], [-9.228, 5.328, 0.0], [0.0, 0.0, 46.87]], "sites_fractional": [["Si", 0.9951, 0.4963, 0.5849], ["Si", 0.1694, 0.8382, 0.5865], ["Si", 0.0016, 0.9974, 0.5856], ["Si", 0.1674, 0.3322, 0.5832], ["Si", 0.3363, 0.665, 0.5861], ["Si", 0.335, 0.1676, 0.5842], ["Si", 0.4981, 0.4964, 0.5835], ["Si", 0.6667, 0.8337, 0.5846], ["Si", 0.4989, 0.9986, 0.5844], ["Si", 0.6646, 0.3314, 0.5842], ["Si", 0.8346, 0.6618, 0.5865], ["Si", 0.8335, 0.1621, 0.5846], ["C", 0.1664, 0.6659, 0.5741], ["C", 0.3339, 0.0009, 0.5709], ["C", 0.1666, 0.1654, 0.5714], ["C", 0.3321, 0.4985, 0.5706], ["C", 0.4994, 0.832, 0.5713], ["C", 0.4998, 0.3321, 0.5705], ["C", 0.6677, 0.6656, 0.5726], ["C", 0.8352, 0.9986, 0.5715], ["C", 0.6683, 0.1648, 0.5718], ["C", 0.8328, 0.4978, 0.5707], ["C", 0.9997, 0.8307, 0.5725], ["C", 0.9994, 0.3313, 0.5718], ["Si", 0.1666, 0.6668, 0.5321], ["Si", 0.3332, 0.0002, 0.531], ["Si", 0.1667, 0.1662, 0.531], ["Si", 0.333, 0.4999, 0.5307], ["Si", 0.4995, 0.8328, 0.5312], ["Si", 0.4998, 0.3329, 0.5307], ["Si", 0.6672, 0.6665, 0.5316], ["Si", 0.8336, 0.9997, 0.5311], ["Si", 0.6671, 0.1661, 0.5312], ["Si", 0.8334, 0.5001, 0.5309], ["Si", 0.9998, 0.8325, 0.5317], ["Si", 0.9996, 0.3329, 0.5309], ["C", 0.1667, 0.5, 0.5176], ["C", 0.3333, 0.8333, 0.5176], ["C", 0.1667, 1.0, 0.5176], ["C", 0.3333, 0.3333, 0.5176], ["C", 0.5, 0.6667, 0.5176], ["C", 0.5, 0.1667, 0.5176], ["C", 0.6667, 0.5, 0.5176], ["C", 0.8333, 0.8333, 0.5176], ["C", 0.6667, 1.0, 0.5176], ["C", 0.8333, 0.3333, 0.5176], ["C", 0.0, 0.6667, 0.5176], ["C", 0.0, 0.1667, 0.5176], ["Si", 0.1667, 0.5, 0.4772], ["Si", 0.3333, 0.8333, 0.4772], ["Si", 0.1667, 1.0, 0.4772], ["Si", 0.3333, 0.3333, 0.4772], ["Si", 0.5, 0.6667, 0.4772], ["Si", 0.5, 0.1667, 0.4772], ["Si", 0.6667, 0.5, 0.4772], ["Si", 0.8333, 0.8333, 0.4772], ["Si", 0.6667, 1.0, 0.4772], ["Si", 0.8333, 0.3333, 0.4772], ["Si", 0.0, 0.6667, 0.4772], ["Si", 0.0, 0.1667, 0.4772], ["C", 0.1667, 0.6667, 0.4638], ["C", 0.3333, 0.0, 0.4638], ["C", 0.1667, 0.1667, 0.4638], ["C", 0.3333, 0.5, 0.4638], ["C", 0.5, 0.8333, 0.4638], ["C", 0.5, 0.3333, 0.4638], ["C", 0.6667, 0.6667, 0.4638], ["C", 0.8333, 0.0, 0.4638], ["C", 0.6667, 0.1667, 0.4638], ["C", 0.8333, 0.5, 0.4638], ["C", 0.0, 0.8333, 0.4638], ["C", 0.0, 0.3333, 0.4638], ["Si", 0.1667, 0.6667, 0.4235], ["Si", 0.3333, 0.0, 0.4235], ["Si", 0.1667, 0.1667, 0.4235], ["Si", 0.3333, 0.5, 0.4235], ["Si", 0.5, 0.8333, 0.4235], ["Si", 0.5, 0.3333, 0.4235], ["Si", 0.6667, 0.6667, 0.4235], ["Si", 0.8333, 0.0, 0.4235], ["Si", 0.6667, 0.1667, 0.4235], ["Si", 0.8333, 0.5, 0.4235], ["Si", 0.0, 0.8333, 0.4235], ["Si", 0.0, 0.3333, 0.4235], ["C", 1.0, 0.5, 0.4102], ["C", 0.1667, 0.8333, 0.4102], ["C", 0.0, 0.0, 0.4102], ["C", 0.1667, 0.3333, 0.4102], ["C", 0.3333, 0.6667, 0.4102], ["C", 0.3333, 0.1667, 0.4102], ["C", 0.5, 0.5, 0.4102], ["C", 0.6667, 0.8333, 0.4102], ["C", 0.5, 1.0, 0.4102], ["C", 0.6667, 0.3333, 0.4102], ["C", 0.8333, 0.6667, 0.4102], ["C", 0.8333, 0.1667, 0.4102], ["Si", 1.0, 0.5, 0.3698], ["Si", 0.1667, 0.8333, 0.3698], ["Si", 0.0, 0.0, 0.3698], ["Si", 0.1667, 0.3333, 0.3698], ["Si", 0.3333, 0.6667, 0.3698], ["Si", 0.3333, 0.1667, 0.3698], ["Si", 0.5, 0.5, 0.3698], ["Si", 0.6667, 0.8333, 0.3698], ["Si", 0.5, 1.0, 0.3698], ["Si", 0.6667, 0.3333, 0.3698], ["Si", 0.8333, 0.6667, 0.3698], ["Si", 0.8333, 0.1667, 0.3698], ["C", 0.1667, 0.6667, 0.3563], ["C", 0.3333, 0.0, 0.3563], ["C", 0.1667, 0.1667, 0.3563], ["C", 0.3333, 0.5, 0.3563], ["C", 0.5, 0.8333, 0.3563], ["C", 0.5, 0.3333, 0.3563], ["C", 0.6667, 0.6667, 0.3563], ["C", 0.8333, 0.0, 0.3563], ["C", 0.6667, 0.1667, 0.3563], ["C", 0.8333, 0.5, 0.3563], ["C", 0.0, 0.8333, 0.3563], ["C", 0.0, 0.3333, 0.3563], ["H", 0.1667, 0.6667, 0.3335], ["H", 0.3333, 0.0, 0.3335], ["H", 0.1667, 0.1667, 0.3335], ["H", 0.3333, 0.5, 0.3335], ["H", 0.5, 0.8333, 0.3335], ["H", 0.5, 0.3333, 0.3335], ["H", 0.6667, 0.6667, 0.3335], ["H", 0.8333, 0.0, 0.3335], ["H", 0.6667, 0.1667, 0.3335], ["H", 0.8333, 0.5, 0.3335], ["H", 0.0, 0.8333, 0.3335], ["H", 0.0, 0.3333, 0.3335], ["Si", 0.998, 0.499, 0.9999], ["Si", 0.1643, 0.8348, 0.0017], ["Si", 0.0017, 0.0018, 0.001], ["Si", 0.1704, 0.3347, 0.9982], ["Si", 0.3323, 0.6717, 0.0012], ["Si", 0.3336, 0.169, 0.9998], ["Si", 0.5009, 0.5053, 0.0005], ["Si", 0.664, 0.833, 0.9985], ["Si", 0.4942, 0.9982, 0.9999], ["Si", 0.6637, 0.3282, 0.998], ["Si", 0.8356, 0.6703, 0.0003], ["Si", 0.8329, 0.1658, 0.9992], ["C", 0.1641, 0.6675, 0.0134], ["C", 0.3308, 0.001, 0.0138], ["C", 0.1674, 0.1685, 0.0132], ["C", 0.333, 0.5035, 0.0133], ["C", 0.5003, 0.8361, 0.0137], ["C", 0.5017, 0.3364, 0.0124], ["C", 0.6685, 0.6692, 0.013], ["C", 0.8324, 0.9992, 0.0123], ["C", 0.6642, 0.1647, 0.0127], ["C", 0.8295, 0.4982, 0.012], ["C", 0.0, 0.8345, 0.0147], ["C", 0.0015, 0.3334, 0.0123], ["Si", 0.1661, 0.6666, 0.0539], ["Si", 0.3327, 0.0002, 0.0539], ["Si", 0.1668, 0.1671, 0.0535], ["Si", 0.3328, 0.5004, 0.0536], ["Si", 0.5007, 0.8343, 0.0537], ["Si", 0.5009, 0.3341, 0.0532], ["Si", 0.6671, 0.6672, 0.0535], ["Si", 0.8327, 0.9996, 0.0532], ["Si", 0.666, 0.1662, 0.0532], ["Si", 0.8316, 0.4989, 0.0531], ["Si", 0.0001, 0.8335, 0.0544], ["Si", 0.0007, 0.3331, 0.053], ["C", 0.1667, 0.5, 0.067], ["C", 0.3333, 0.8333, 0.067], ["C", 0.1667, 1.0, 0.067], ["C", 0.3333, 0.3333, 0.067], ["C", 0.5, 0.6667, 0.067], ["C", 0.5, 0.1667, 0.067], ["C", 0.6667, 0.5, 0.067], ["C", 0.8333, 0.8333, 0.067], ["C", 0.6667, 1.0, 0.067], ["C", 0.8333, 0.3333, 0.067], ["C", 0.0, 0.6667, 0.067], ["C", 0.0, 0.1667, 0.067], ["Si", 0.1667, 0.5, 0.1074], ["Si", 0.3333, 0.8333, 0.1074], ["Si", 0.1667, 1.0, 0.1074], ["Si", 0.3333, 0.3333, 0.1074], ["Si", 0.5, 0.6667, 0.1074], ["Si", 0.5, 0.1667, 0.1074], ["Si", 0.6667, 0.5, 0.1074], ["Si", 0.8333, 0.8333, 0.1074], ["Si", 0.6667, 1.0, 0.1074], ["Si", 0.8333, 0.3333, 0.1074], ["Si", 0.0, 0.6667, 0.1074], ["Si", 0.0, 0.1667, 0.1074], ["C", 0.1667, 0.6667, 0.1209], ["C", 0.3333, 0.0, 0.1209], ["C", 0.1667, 0.1667, 0.1209], ["C", 0.3333, 0.5, 0.1209], ["C", 0.5, 0.8333, 0.1209], ["C", 0.5, 0.3333, 0.1209], ["C", 0.6667, 0.6667, 0.1209], ["C", 0.8333, 0.0, 0.1209], ["C", 0.6667, 0.1667, 0.1209], ["C", 0.8333, 0.5, 0.1209], ["C", 0.0, 0.8333, 0.1209], ["C", 0.0, 0.3333, 0.1209], ["Si", 0.1667, 0.6667, 0.1612], ["Si", 0.3333, 0.0, 0.1612], ["Si", 0.1667, 0.1667, 0.1612], ["Si", 0.3333, 0.5, 0.1612], ["Si", 0.5, 0.8333, 0.1612], ["Si", 0.5, 0.3333, 0.1612], ["Si", 0.6667, 0.6667, 0.1612], ["Si", 0.8333, 0.0, 0.1612], ["Si", 0.6667, 0.1667, 0.1612], ["Si", 0.8333, 0.5, 0.1612], ["Si", 0.0, 0.8333, 0.1612], ["Si", 0.0, 0.3333, 0.1612], ["C", 1.0, 0.5, 0.1745], ["C", 0.1667, 0.8333, 0.1745], ["C", 0.0, 0.0, 0.1745], ["C", 0.1667, 0.3333, 0.1745], ["C", 0.3333, 0.6667, 0.1745], ["C", 0.3333, 0.1667, 0.1745], ["C", 0.5, 0.5, 0.1745], ["C", 0.6667, 0.8333, 0.1745], ["C", 0.5, 1.0, 0.1745], ["C", 0.6667, 0.3333, 0.1745], ["C", 0.8333, 0.6667, 0.1745], ["C", 0.8333, 0.1667, 0.1745], ["Si", 1.0, 0.5, 0.2149], ["Si", 0.1667, 0.8333, 0.2149], ["Si", 0.0, 0.0, 0.2149], ["Si", 0.1667, 0.3333, 0.2149], ["Si", 0.3333, 0.6667, 0.2149], ["Si", 0.3333, 0.1667, 0.2149], ["Si", 0.5, 0.5, 0.2149], ["Si", 0.6667, 0.8333, 0.2149], ["Si", 0.5, 1.0, 0.2149], ["Si", 0.6667, 0.3333, 0.2149], ["Si", 0.8333, 0.6667, 0.2149], ["Si", 0.8333, 0.1667, 0.2149], ["C", 0.1667, 0.6667, 0.2283], ["C", 0.3333, 0.0, 0.2283], ["C", 0.1667, 0.1667, 0.2283], ["C", 0.3333, 0.5, 0.2283], ["C", 0.5, 0.8333, 0.2283], ["C", 0.5, 0.3333, 0.2283], ["C", 0.6667, 0.6667, 0.2283], ["C", 0.8333, 0.0, 0.2283], ["C", 0.6667, 0.1667, 0.2283], ["C", 0.8333, 0.5, 0.2283], ["C", 0.0, 0.8333, 0.2283], ["C", 0.0, 0.3333, 0.2283], ["H", 0.1667, 0.6667, 0.2512], ["H", 0.3333, 0.0, 0.2512], ["H", 0.1667, 0.1667, 0.2512], ["H", 0.3333, 0.5, 0.2512], ["H", 0.5, 0.8333, 0.2512], ["H", 0.5, 0.3333, 0.2512], ["H", 0.6667, 0.6667, 0.2512], ["H", 0.8333, 0.0, 0.2512], ["H", 0.6667, 0.1667, 0.2512], ["H", 0.8333, 0.5, 0.2512], ["H", 0.0, 0.8333, 0.2512], ["H", 0.0, 0.3333, 0.2512], ["O", 0.3522, 0.6571, 0.6205], ["O", 0.631, 0.1354, 0.9179], ["O", 0.3358, 0.1753, 0.6197], ["Al", 0.4928, 0.87, 0.68], ["O", 0.1534, 0.8904, 0.8718], ["O", 0.5509, 0.7511, 0.669], ["O", 0.4797, 0.5783, 0.7212], ["O", 0.1259, 0.9075, 0.6781], ["Al", 0.3247, 0.0132, 0.8823], ["O", 0.6235, 0.1622, 0.7157], ["O", 0.9225, 0.3569, 0.9174], ["O", 0.8913, 0.3575, 0.8118], ["Al", 0.6531, 0.6234, 0.7976], ["O", 0.6521, 0.7451, 0.8254], ["Al", 0.0397, 0.9856, 0.6557], ["Si", 0.3369, 0.784, 0.7373], ["O", 0.0049, 0.001, 0.6201], ["O", 0.3403, 0.6968, 0.9661], ["O", 0.3201, 0.8347, 0.6674], ["O", 0.6417, 0.8151, 0.964], ["O", 0.6244, 0.4652, 0.8812], ["O", 0.498, 0.583, 0.7794], ["O", 0.1879, 0.8692, 0.6208], ["O", 0.1272, 0.9107, 0.7746], ["O", 0.4572, 0.8096, 0.9176], ["Al", 0.9681, 0.2593, 0.823], ["O", 0.8544, 0.9302, 0.6663], ["Al", 0.9554, 0.3729, 0.8808], ["O", 0.8657, 0.5591, 0.9154], ["O", 0.0297, 0.6195, 0.676], ["O", 0.865, 0.7001, 0.9654], ["Al", 0.2573, 0.4603, 0.8538], ["O", 0.6531, 0.2958, 0.9617], ["O", 0.8283, 0.1641, 0.9649], ["O", 0.6681, 0.845, 0.6194], ["O", 0.8857, 0.426, 0.7247], ["O", 0.6463, 0.0338, 0.6672], ["Al", 0.3041, 0.1392, 0.6904], ["Al", 0.7167, 0.9119, 0.8019], ["O", 0.3962, 0.9212, 0.7606], ["Al", 0.9374, 0.4391, 0.6898], ["O", 0.662, 0.1962, 0.768], ["O", 0.4936, 0.5203, 0.9653], ["Al", 0.7557, 0.9915, 0.6432], ["O", 0.1524, 0.3594, 0.8262], ["Si", 0.0012, 0.8624, 0.8836], ["O", 0.6646, 0.3382, 0.6184], ["Al", 0.7749, 0.2488, 0.941], ["O", 0.5978, 0.3808, 0.7518], ["Al", 0.766, 0.3827, 0.8287], ["Si", 0.7922, 0.8925, 0.7499], ["O", 0.8653, 0.0558, 0.8206], ["Al", 0.3022, 0.3075, 0.6394], ["O", 0.6789, 0.4656, 0.8075], ["Al", 0.4838, 0.6845, 0.9469], ["O", 0.152, 0.8343, 0.9645], ["O", 0.0044, 0.3404, 0.6724], ["Si", 0.1614, 0.775, 0.6841], ["Al", 0.3, 0.6258, 0.8996], ["O", 0.3473, 0.9932, 0.9191], ["O", 0.4433, 0.309, 0.7043], ["Al", 0.5529, 0.7896, 0.8493], ["O", 0.1914, 0.1621, 0.6651], ["Al", 0.5779, 0.2869, 0.7862], ["Si", 0.0038, 0.8444, 0.9521], ["Al", 0.5701, 0.9742, 0.8984], ["O", 0.3004, 0.3618, 0.7519], ["Al", 0.623, 0.186, 0.6777], ["O", 0.6012, 0.205, 0.8247], ["O", 0.3727, 0.5408, 0.9223], ["Al", 0.0065, 0.5425, 0.9306], ["Al", 0.4985, 0.4853, 0.6929], ["O", 0.1955, 0.3354, 0.964], ["Al", 0.4002, 0.2766, 0.743], ["O", 0.6715, 0.5908, 0.6778], ["O", 0.3921, 0.1759, 0.7773], ["O", 0.3511, 0.1809, 0.9652], ["O", 0.3734, 0.4563, 0.6646], ["O", 0.0065, 0.8552, 0.9186], ["Al", 0.4697, 0.1499, 0.9421], ["O", 0.8397, 0.64, 0.621], ["O", 0.9665, 0.4622, 0.6205], ["Al", 0.3496, 0.9915, 0.6385], ["O", 0.6752, 0.9233, 0.875], ["Al", 0.7174, 0.3231, 0.7379], ["O", 0.4617, 0.9913, 0.9648], ["O", 0.4756, 0.4836, 0.6184], ["O", 0.9686, 0.9878, 0.8749], ["O", 0.3565, 0.3975, 0.8708], ["O", 0.4925, 0.0028, 0.6189], ["Al", 0.4612, 0.6139, 0.6414], ["Al", 0.3036, 0.9865, 0.7844], ["Si", 0.3957, 0.5367, 0.7513], ["O", 0.4703, 0.9847, 0.8674], ["O", 0.9897, 0.4991, 0.9657], ["O", 0.9558, 0.0249, 0.7481], ["O", 0.2497, 0.0971, 0.7267], ["Al", 0.3177, 0.8355, 0.9418], ["O", 0.144, 0.4812, 0.8799], ["Al", 0.1067, 0.0123, 0.75], ["O", 0.6887, 0.9567, 0.7637], ["Si", 0.4529, 0.3405, 0.885], ["O", 0.5733, 0.9294, 0.8227], ["O", 0.387, 0.6594, 0.8629], ["Si", 0.7971, 0.547, 0.8849], ["Al", 0.7188, 0.7674, 0.6847], ["O", 0.7768, 0.7972, 0.7792], ["O", 0.7451, 0.8186, 0.72], ["O", 0.0119, 0.9866, 0.9661], ["O", 0.8517, 0.1598, 0.6216], ["Al", 0.5864, 0.035, 0.7459], ["O", 0.8428, 0.4444, 0.8644], ["O", 0.8684, 0.708, 0.8715], ["Al", 0.0052, 0.3299, 0.6366], ["O", 0.7648, 0.366, 0.6695], ["O", 0.3125, 0.6361, 0.7512], ["Al", 0.8053, 0.4768, 0.6376], ["O", 0.4281, 0.3055, 0.9196], ["Si", 0.5028, 0.0315, 0.8327], ["Al", 0.351, 0.3823, 0.9434], ["O", 0.4135, 0.1892, 0.8709], ["O", 0.903, 0.2168, 0.8617], ["O", 0.2049, 0.7708, 0.7179], ["O", 0.4877, 0.8734, 0.718], ["O", 0.1609, 0.3294, 0.6199], ["O", 0.184, 0.6752, 0.9201], ["O", 0.4322, 0.1125, 0.6691], ["Al", 0.854, 0.0339, 0.8597], ["O", 0.3486, 0.9671, 0.8185]]}, "definitions": "The barrier for holes is the channel's valence edge less the insulator's, and that for electrons is the insulator's conduction edge less the channel's. By our own rule, the glass's valence edge passes over one filled level for every 20 anions, which in oxides usually puts it 0.2 to 0.7 eV under the highest, and with nitrogen can put it further. Its conduction edge passes over up to as many empty levels that are spread over fewer than ten atoms.", "run_times": ["r²SCAN and HSE06 on the channel's crystal (8 atoms): 8 s on 16 vCPUs (Intel Xeon).", "melt, quench and vibrations of the glass with PET-MAD, 6 runs (117 atoms): 1,820 to 1,961 s each on 4 vCPUs (AMD EPYC).", "r²SCAN relaxation of the glass in the DFT code, 6 runs (117 atoms): 81 to 266 s each on 16 vCPUs (AMD EPYC).", "levels of the glass in the DFT code, once with HSE06 and twice with dielectric-dependent PBE0, 6 runs (117 atoms): 115 to 319 s each on 16 vCPUs (AMD EPYC).", "melt and quench of the insulator on the channel with PET-MAD, 10 runs (297 atoms): 975 to 6,351 s each on 16 vCPUs (AMD EPYC, Intel Xeon).", "r²SCAN relaxation of the stack in the DFT code, 10 runs (393 atoms): 176 to 672 s each on 16 vCPUs (AMD EPYC, Intel Xeon)."]}